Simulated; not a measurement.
{"formula": "Cr7C3", "space_group": "Pnma", "property": "relaxed structure and ground state", "method": {"name": "optB88-vdW", "program": "VASP 6.6.1", "in_general": "The crystal is relaxed with density functional theory in VASP, a plane-wave PAW code, using optB88-vdW, a nonlocal van der Waals functional, with spin. DFT starts from a learned potential's guess (PET-MAD or PET-OMat) where that lies near the starting structure, and from the starting structure too where the guess goes far. A few collinear magnetic orders are tried wherever a moment survives, and the relaxation keeps the starting symmetry unless such an order lowers it. All this is at 0 K, for perfectly ordered crystals, without zero-point energy, spin–orbit coupling or a Hubbard U. VASP gives the energies, forces and stresses, and our own optimiser moves the atoms and the cell, with the stress corrected for the finite cutoff."}, "structure": {"cell": {"a": 4.512, "b": 6.881, "c": 12.08}, "sites": [["Cr", "4c", 0.057, 0.25, 0.1265], ["Cr", "4c", 0.2273, 0.25, 0.7067], ["Cr", "4c", 0.2445, 0.25, 0.9177], ["Cr", "8d", 0.0665, 0.0665, 0.3131], ["Cr", "8d", 0.2473, 0.0664, 0.5253], ["C", "4c", 0.4632, 0.25, 0.0608], ["C", "8d", 0.0258, 0.0351, 0.8402]], "relaxed_in": "optB88-vdW", "starting_structure": "a measured one from the Crystallography Open Database", "before_relaxation": {"space_group": "Pnma", "cell": {"a": 4.526, "b": 7.01, "c": 12.142}, "sites": [["Cr", "4c", 0.057, 0.25, 0.126], ["Cr", "4c", 0.25, 0.25, 0.706], ["Cr", "4c", 0.261, 0.25, 0.916], ["Cr", "8d", 0.056, 0.064, 0.311], ["Cr", "8d", 0.25, 0.065, 0.521], ["C", "4c", 0.459, 0.25, 0.062], ["C", "8d", 0.028, 0.029, 0.842]]}}, "values": {"volume_Å3_per_atom": 9.38, "density_g_per_cm3": 7.08, "formation_energy_eV_per_atom": -0.121, "band_gap_eV": 0.0, "magnetic_order": "none"}, "measured": ["Measured at an unlisted temperature: a = 4.526 Å, b = 7.010 Å and c = 12.142 Å (Annales de Chimie (Paris) 5, 461, 1970; COD 1009019). The relaxed volume is 2.6% smaller. In the measured cell, the relaxed fractional coordinates put every atom within 0.11 Å of its measured place."], "notes_on_the_results": {"notes": ["Relaxed Cr₇C₃: space group Pnma, 40 atoms in the primitive cell, 9.38 Å³ per atom, 7.08 g/cm³", "Neighbours: Cr1 and Cr4 have 3 C at 2.00 to 2.04 Å and 11 Cr at 2.53 to 2.72 Å. Cr2 has 4 C (2 at 2.08 and 2 at 2.37 Å, the nearest two 91° apart) and 11 Cr at 2.49 to 2.78 Å. Cr3 has 3 C (1 at 1.99 and 2 at 2.01 Å) and 12 Cr at 2.54 to 2.78 Å. Cr5 has 4 C (2 at 2.06 to 2.08 and 2 at 2.41 to 2.56 Å, the nearest two 146° apart) and 11 Cr at 2.49 to 2.69 Å. C1 and C2 have 8 Cr (6 at 1.99 to 2.08 and 2 at 2.37 to 2.56 Å).", "Formation energy: −0.121 eV per atom, from antiferromagnetic bcc Cr (space group Im-3m) and graphite (space group P6_3/mmc).", "Magnetism: no moments. No lower state came from starting with parallel or opposed spins.", "Band gap (optB88-vdW): none, so it is a metal. The density of states at the Fermi level, averaged over about 0.1 eV, is 0.81 per eV per atom."]}, "run_times": {"this_calculation": ["The learned potential PET-OMat, first guess at the structure, which DFT may not use (40 atoms): 16 s on 4 vCPUs (AMD EPYC).", "VASP, optB88-vdW single point, 25 runs: from 5.7 min (40 atoms, 12 k-points, spin-polarised, light settings) to 2.5 h (80 atoms, 40 k-points, spin-polarised, light settings) on 32 vCPUs, summing to 13 h.", "The learned potential PET-OMat, finite-difference Hessian to precondition DFT's relaxation, 3 runs (40 atoms): 9 to 17 s each on 4 vCPUs, summing to 41 s.", "VASP, optB88-vdW relaxation, 3 runs (40 atoms, 60 k-points): from 73 min (11 steps) to 4.3 h (spin-polarised, 17 steps) on 32 vCPUs (Intel Xeon), summing to 8.2 h.", "VASP, optB88-vdW single point with band energies (40 atoms, 120 k-points, bands at 90 k-points): 56 min on 32 vCPUs (AMD EPYC).", "Together these used 695 vCPU-hours."]}}